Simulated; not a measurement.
{"formula": "Tl3Ac2PuS6", "space_group": "C2/m", "property": "band gap", "method": {"name": "HSE06, without phonons or spin–orbit coupling", "program": "dft", "known_error": "We have no test on such magnets, and in our tests on four magnetic dioxides of actinides HSE06 missed the measured gap by 0.3 eV on average."}, "notes": ["Whether the gap is direct is judged in the zone of the magnetic cell, which is twice as large as the crystal's primitive cell and folds its bands.", "Spin–orbit coupling, which is left out, splits a partly filled f shell, and may change this gap markedly.", "The remaining notes are on the crystal's structure and ground state.", "A partly filled 5f shell has several states in r²SCAN, and a calculation can end in one that is up to 0.1 eV per atom above the lowest, with another gap and another ranking of the magnetic orders.", "r²SCAN puts the filled 5f levels of plutonium too high and the empty ones too low, so the real gap may be much wider than r²SCAN's.", "r²SCAN+rVV10 can choose the wrong magnetic order, or give one to a crystal that really has none."], "caution": "The crystal's structure or ground state is in some doubt; see the notes after the results.", "structure": {"cell": {"a": 7.486, "b": 12.911, "c": 7.736, "beta": 108.7}, "sites": [["Tl", "2a", 0, 0, 0], ["Tl", "4g", 0, 0.3335, 0], ["Ac", "4h", 0, 0.1666, 0.5], ["Pu", "2d", 0, 0.5, 0.5], ["S", "4i", 0.2536, 0, 0.7139], ["S", "8j", 0.2282, 0.3416, 0.7087]], "relaxed_in": "r²SCAN+rVV10", "starting_structure": "a calculated one from the Alexandria database"}, "values": {"band_gap_eV": 2.97, "gap_type": "direct", "least_direct_gap_eV": 2.97, "band_gap_with_spin_orbit_eV": null}, "ground_state": {"method": "r²SCAN+rVV10", "program": "dft", "energy_above_hull_meV_per_atom": 38, "band_gap_eV": 0.98, "band_gap_with_spin_orbit_eV": 0.84, "magnetic_order": "antiferromagnetic", "kind_of_order_is_decided_in_this_method": false}, "notes_on_the_results": {"notes": ["HSE06 with spin–orbit coupling isn't set up here for magnets. The change that the coupling makes in r²SCAN+rVV10 would leave a gap of 2.83 eV, but what it does to this partly filled shell there needn't hold in HSE06.", "The remaining notes are on the crystal's structure and ground state.", "The ground state's moments on plutonium are the spins alone, without the orbital moments that spin–orbit coupling brings. The real moments on plutonium, and their order, may be quite different, or they may vanish.", "The magnetic order is undecided, since the lowest states are too close to rank with confidence.", "The ground state's band edges weren't searched for again with spin–orbit coupling, so its gap with that may be too wide."]}, "run_times": {"this_property": ["HSE06 single point with band energies, 2 runs (24 atoms, 8 k-points, bands at 2 k-points, spin-polarised): 25 to 87 min each on 32 vCPUs (Intel Xeon).", "PBEsol+U single point, 2 runs (24 atoms, 4 k-points, spin-polarised): 66 s to 2.2 min each on 4 vCPUs (Intel Xeon).", "PBEsol+U search for the lowest filling of the orbitals (24 atoms, 4 k-points, spin-polarised, light settings): 3.0 min on 4 vCPUs (Intel Xeon).", "Together these used 60 vCPU-hours."]}}